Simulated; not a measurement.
{"formula": "Cs3KAu4", "space_group": "Pmmm", "property": "spin–orbit splittings at the band edges", "method": {"name": "r²SCAN with spin–orbit coupling", "program": "dft", "known_error": "In our tests on 11 semiconductors with no atom heavier than tellurium, r²SCAN's split-off energies were typically 5% under the measured ones (in Carrier and Wei, arXiv:cond-mat/0403409), while its gaps are usually too narrow, and its spin splittings have had only one test against measurement (Sakano et al., arXiv:1205.3005)."}, "notes": ["The bands, and so the gap, were made self-consistent with spin–orbit coupling, with no atom moved.", "The crystal has an inversion, which with time reversal keeps every level twofold, so no band's spins are split.", "Coordinates of k are in the reciprocal axes of the conventional cell.", "The remaining notes are on the crystal's structure and ground state.", "In an intermetallic compound, boride, carbide or silicide of a transition metal, the gap in r²SCAN can be too wide as well as too narrow."], "structure": {"cell": {"a": 4.192, "b": 5.953, "c": 11.85}, "sites": [["Cs", "1a", 0, 0, 0], ["Cs", "2r", 0, 0.5, 0.2534], ["K", "1c", 0, 0, 0.5], ["Au", "1f", 0.5, 0.5, 0], ["Au", "1h", 0.5, 0.5, 0.5], ["Au", "2s", 0.5, 0, 0.2674]], "relaxed_in": "r²SCAN", "starting_structure": "a calculated one from the Alexandria database"}, "values": {"r²SCAN_gap_without_the_coupling_eV": 0.79, "r²SCAN_gap_with_the_coupling_eV": 0.76, "valence_top_at": "zone-boundary point k = (0.5, 0, 0)", "conduction_bottom_at": "zone-boundary point k = (0, 0.5, 0)", "valence_spin_splitting_meV": 0, "valence_spin_splitting_coefficient_α_eV_Å": 0, "conduction_spin_splitting_meV": 0, "conduction_spin_splitting_coefficient_α_eV_Å": 0}, "ground_state": {"method": "r²SCAN", "program": "dft", "energy_above_hull_meV_per_atom": 26, "magnetic_order": "none"}, "notes_on_the_results": {"notes": ["Without the coupling, neither edge is a threefold level that lies clear of the other bands, so no split-off energy is given."]}, "run_times": {"this_property": ["r²SCAN+SOC single point with band energies (8 atoms, 32 k-points, with a search for the band edges over many further k-points): 28 s on 16 vCPUs (Intel Xeon)."]}}